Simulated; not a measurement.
{"formula": "BaCu2F8", "space_group": "C2", "property": "Seebeck coefficient against doping and temperature", "of": {"carriers": "holes"}, "method": {"name": "Boltzmann equation at a constant relaxation time, on r²SCAN's bands with spin–orbit coupling", "program": "The DFT code and BoltzTraP2 26.3.1", "known_error": "In our only tests with gaps over 1 eV in r²SCAN, on three oxides and TiCoSb, whose gaps reach 2.2 eV, it fell short of all 14 measured coefficients, typically by a third."}, "notes": ["BoltzTraP2 interpolated the bands from 72 k-points that symmetry leaves distinct, and misses further points near the edges by about 3 meV.", "Each mass is that of one parabolic band with as many holes and the same conductivity or Seebeck coefficient. Those are of the holes alone, and count the undoped crystal's own among them.", "The values without an axis are for grains of all orientations side by side. In so low a symmetry the axes are the conductivity's principal ones, which are found anew at each doping and temperature.", "While one sign of carrier conducts, the coefficient depends on how the relaxation time changes with energy, and not on its length. The second set of values has scattering in proportion to the density of states, which in doped crystals missed measurements by more, nearly always falling short, and sometimes had the wrong sign.", "Doping only moves the Fermi level in the static crystal's bands, which is crude at 10²¹ per cm³. Phonon drag and polarons are left out, and whether the crystal can be so doped or so heated isn't calculated.", "The remaining notes are on the crystal's structure and ground state.", "In our tests on oxides and fluorides of Cu or Ag that is beyond divalent, the gap in r²SCAN was typically 45 to 65% narrower than HSE06's, which may itself be too wide."], "caution": "Some of these results are doubtful; see the notes after them.", "values": {"net_doping_per_cm3": [1e+18, 1e+19, 1e+20, 1e+21], "seebeck_coefficient_microvolt_per_K": {"300 K": [788, 590, 391, 191], "600 K": [819, 620, 422, 219], "900 K": [430, 616, 434, 232]}, "seebeck_coefficient_with_scattering_by_density_of_states_microvolt_per_K": {"300 K": [784, 586, 388, 195], "600 K": [823, 624, 426, 223], "900 K": [592, 626, 436, 234]}, "seebeck_coefficient_by_axis_microvolt_per_K": {"best conducting": {"300 K": [804, 605, 406, 204], "600 K": [826, 628, 429, 225], "900 K": [525, 625, 438, 235]}, "second": {"300 K": [804, 605, 406, 203], "600 K": [826, 628, 429, 225], "900 K": [515, 626, 440, 237]}, "third": {"300 K": [710, 512, 312, 102], "600 K": [738, 540, 341, 134], "900 K": [-243, 479, 361, 157]}}, "conductivity_over_relaxation_time_1e18_per_ohm_m_s": {"300 K": [0.0034, 0.035, 0.35, 3.6], "600 K": [0.0034, 0.034, 0.34, 3.3], "900 K": [0.0071, 0.03, 0.29, 2.8]}, "conductivity_over_relaxation_time_by_axis_1e18_per_ohm_m_s": {"best conducting": {"300 K": [0.0047, 0.047, 0.48, 5.2], "600 K": [0.005, 0.05, 0.51, 5.1], "900 K": [0.01, 0.046, 0.45, 4.4]}, "second": {"300 K": [0.0039, 0.039, 0.4, 4.3], "600 K": [0.0042, 0.042, 0.42, 4.2], "900 K": [0.0085, 0.038, 0.37, 3.6]}, "third": {"300 K": [0.0017, 0.017, 0.16, 1.3], "600 K": [0.00085, 0.0085, 0.083, 0.68], "900 K": [0.0025, 0.0055, 0.051, 0.43]}}, "undoped_seebeck_coefficient_microvolt_per_K": {"600 K": 214, "900 K": 220}, "undoped_seebeck_coefficient_with_scattering_by_density_of_states_microvolt_per_K": {"600 K": 565, "900 K": 464}, "undoped_seebeck_coefficient_by_axis_microvolt_per_K": {"best conducting": {"600 K": 407, "900 K": 356}, "second": {"600 K": 374, "900 K": 340}, "third": {"600 K": -569, "900 K": -456}}, "undoped_conductivity_over_relaxation_time_1e18_per_ohm_m_s": {"600 K": 8.3e-05, "900 K": 0.006}, "undoped_conductivity_over_relaxation_time_by_axis_1e18_per_ohm_m_s": {"best conducting": {"600 K": 0.00011, "900 K": 0.0082}, "second": {"600 K": 9.2e-05, "900 K": 0.0069}, "third": {"600 K": 4.6e-05, "900 K": 0.0029}}, "undoped_carriers_of_each_sign_per_cm3": {"600 K": 1.5e+16, "900 K": 1.3e+18}, "fermi_level_below_the_valence_band_top_eV": {"300 K": [-0.18, -0.12, -0.06, 0.01], "600 K": [-0.4, -0.28, -0.16, -0.03], "900 K": [-0.58, -0.45, -0.27, -0.08]}, "conductivity_mass_in_electron_masses": {"300 K": [8.2, 8.2, 8.1, 7.9], "600 K": [8.4, 8.4, 8.4, 8.5], "900 K": [9.7, 9.7, 9.7, 10]}, "seebeck_mass_in_electron_masses": {"300 K": [9.8, 9.8, 9.7, 8.9], "600 K": [6.2, 6.2, 6.2, 5.6], "900 K": [4.6, 4.6, 4.5, 4.2]}, "highest_power_factor_over_relaxation_time_1e10_W_per_m_K2_s": {"300 K": 13, "600 K": 16, "900 K": 15}, "doping_at_that_power_factor_per_cm3": {"300 K": 1e+21, "600 K": 1e+21, "900 K": 1e+21}, "seebeck_coefficient_at_that_power_factor_microvolt_per_K": {"300 K": 191, "600 K": 219, "900 K": 232}, "gap_of_these_bands_eV": 1.25}, "structure": {"cell": {"a": 12.422, "b": 5.166, "c": 5.544, "beta": 112.14}, "sites": [["Ba", "2a", 0, 0, 0], ["Cu", "4c", 0.2479, 0.0694, 0.7447], ["F", "4c", 0.1072, 0.1801, 0.6924], ["F", "4c", 0.1096, 0.4564, 0.1944], ["F", "4c", 0.1922, 0.9054, 0.4419], ["F", "4c", 0.1947, 0.7482, 0.9613]], "relaxed_in": "r²SCAN", "starting_structure": "a calculated one from the Alexandria database"}, "ground_state": {"method": "r²SCAN", "program": "dft", "energy_above_hull_meV_per_atom": 64, "magnetic_order": "none"}, "notes_on_the_results": {"notes": ["The undoped crystal's own electrons and holes change the coefficient by 10 μV/K or more up to 10¹⁹ per cm³ at 900 K, and the second set's often at heavier doping and lower temperature too. Those values hang on the gap, and on giving electrons and holes the same relaxation time. r²SCAN usually makes a gap too narrow. HSE06 gives these bands a gap of 3.42 eV.", "The holes are so heavy that they may hop rather than move in bands, which the calculation assumes.", "The bands have a gap of 1.25 eV, against a gap of 1.26 eV without spin–orbit coupling.", "Within 0.3 eV of their top, the valence bands have maxima at the zone-boundary point k = (1, 0, 0) (one valley), at the zone-boundary point k = (0.5, 0.5, 0) (one valley, 0.27 eV lower) and at the zone-boundary point k = (1, 0, −0.5) (one valley, in one spin–orbit branch, 0.28 eV lower). Here k is in the reciprocal axes of the conventional cell. Valleys with a barrier of under 15 meV between them count as one. Where the coupling parts the spins, a valley that is named for a point may lie beside it.", "The undoped values hang on the gap, and the coefficient above all on the assumption that electrons and holes have the same relaxation time. At 600 K they hold only for a perfect crystal, since a real one's defects can outnumber so few carriers. At 600 K the coefficient can be tens of μV/K off, since the sums count no state over 18 kT from the Fermi level. At 300 K the gap is too wide for the sums to give them.", "The highest power factor is sought among the dopings of 10¹⁷ to 10²¹ per cm³ that give the coefficient the carriers' own sign, and leave the Fermi level within 0.5 eV of the gap. At 300, 600 and 900 K it is still rising at one of those limits."]}, "run_times": {"this_property": ["r²SCAN+SOC single point with band energies, 2 runs (11 atoms, 60 k-points): 20 s (bands at 40 k-points) and 24 s (bands at 72 k-points) on 16 vCPUs (AMD EPYC).", "BoltzTraP2, band interpolation and Boltzmann transport (11 atoms, 20 bands, 72 irreducible k-points): 9 s on 4 vCPUs (AMD EPYC).", "BoltzTraP2, band interpolation and search for valleys (11 atoms, 20 bands, 72 irreducible k-points): 3 s on 4 vCPUs (AMD EPYC).", "Together these used 13 vCPU-minutes."]}}